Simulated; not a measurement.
{"formula": "LaCu7O12", "space_group": "Im-3", "property": "Raman spectrum", "method": {"name": "harmonic modes at Γ, from force constants by displacements in r²SCAN", "program": "The DFT code, with our own scripts for the modes and their symmetries", "known_error": "In our tests on 11 magnets with a gap, ten of them with a U, half of 62 measured Raman lines were met within 1.2%, and nine in ten within 3.8%."}, "notes": ["Only a few kinds of bond are examined in naming a mode's motion, so it may also stretch others.", "Scattering by magnons is left out.", "The remaining notes are on the crystal's structure and ground state.", "r²SCAN can choose the wrong magnetic order, or give one to a crystal that really has none."], "caution": "The crystal's structure or ground state is in some doubt; see the notes after the results.", "values": {"lines_allowed_by_symmetry": 8, "strongest_line_cm-1": null, "strongest_line_percent_of_area": null, "strongest_line_efficiency_1e-9_per_cm_per_sr": null, "total_efficiency_1e-9_per_cm_per_sr": null, "lines": [{"frequency_cm-1": 252, "symmetry": "Tg", "kinetic_energy_and_motion": "O 100%"}, {"frequency_cm-1": 367, "symmetry": "Eg", "kinetic_energy_and_motion": "O 100%"}, {"frequency_cm-1": 395, "symmetry": "Tg", "kinetic_energy_and_motion": "O 100%; stretches Cu–O"}, {"frequency_cm-1": 452, "symmetry": "Tg", "kinetic_energy_and_motion": "O 100%; stretches Cu–O"}, {"frequency_cm-1": 457, "symmetry": "Ag", "kinetic_energy_and_motion": "O 100%"}, {"frequency_cm-1": 536, "symmetry": "Tg", "kinetic_energy_and_motion": "O 100%; stretches Cu–O"}, {"frequency_cm-1": 548, "symmetry": "Ag", "kinetic_energy_and_motion": "O 100%; stretches Cu–O"}, {"frequency_cm-1": 585, "symmetry": "Eg", "kinetic_energy_and_motion": "O 100%; stretches Cu–O"}], "optical_modes_by_where_symmetry_allows_them": {"Raman": "2Ag + 2Eg + 4Tg", "infrared": "11Tu", "neither Raman nor infrared": "2Au + 2Eu"}}, "structure": {"cell": {"a": 7.291}, "sites": [["La", "2a", 0, 0, 0], ["Cu", "6b", 0, 0.5, 0.5], ["Cu", "8c", 0.25, 0.25, 0.25], ["O", "24g", 0, 0.1723, 0.3132]], "relaxed_in": "r²SCAN", "starting_structure": "a calculated one from the Alexandria database"}, "ground_state": {"method": "r²SCAN", "program": "dft", "energy_above_hull_meV_per_atom": 4, "magnetic_order": "antiferromagnetic"}, "notes_on_the_results": {"notes": ["The lines' areas aren't calculated. The DFT code gives a magnet's only in a GGA, and in PBEsol without a U this one has no gap, or almost none.", "A separate calculation of its harmonic spectrum, by frozen waves, found no imaginary mode at its own wavevectors.", "The remaining notes are on the crystal's structure and ground state.", "Without a U, the gap in r²SCAN of a compound with moments on an open d shell can be several times too narrow."]}, "run_times": {"this_property": ["r²SCAN finite-difference Γ-point phonons with their ground state (40 atoms, 5×5×5 k-mesh, spin-polarised): 40 min on 16 vCPUs (AMD EPYC).", "PBEsol single point (40 atoms, 32 k-points, spin-polarised): 27 s on 4 vCPUs (AMD EPYC).", "Together these used 11 vCPU-hours."]}}